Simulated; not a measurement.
{"formula": "Hf6InN", "space_group": "R-3", "property": "Bader charges", "method": {"name": "r²SCAN, with Bader's analysis of the density", "program": "our DFT code", "known_error": "In our tests on over 100 crystals, our DFT code's and VASP's mean charges of an element differed by 0.01 e in the median, and by about 0.3 e at most, in perchlorates, where our DFT code's match a calculation with all the electrons."}, "notes": ["A Bader charge is not an oxidation state: in a salt it's usually smaller, and in an alloy it also counts how the atoms share the space.", "Our own script averages the atoms' charges, and gives any maximum of the density on a bond between two like atoms of a non-metal or metalloid to those atoms.", "Electrons between the atoms, as in an electride, count as an atom's unless the density has a maximum there.", "The values leave out spin–orbit coupling."], "values": {"mean_charges_e": {"Hf": 0.56, "In": -1.26, "N": -2.08}, "mean_basin_volumes_Å3": {"Hf": 19.8, "In": 26.5, "N": 12.0}}, "structure": {"cell": {"a": 8.468, "c": 7.592}, "sites": [["Hf", "18f", 0.0723, 0.2483, 0.6601], ["In", "3a", 0, 0, 0], ["N", "3b", 0, 0, 0.5]], "relaxed_in": "r²SCAN", "starting_structure": "a calculated one from the Alexandria database"}, "ground_state": {"method": "r²SCAN", "program": "our DFT code", "energy_above_hull_meV_per_atom": 67, "magnetic_order": "none"}, "run_times": {"this_property": ["Our DFT code, r²SCAN single point with Bader charges (8 atoms, 686 k-points): 51 s on 4 vCPUs (AMD EPYC)."]}}